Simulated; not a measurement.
{"formula": "CuNi2Co3S8", "space_group": "R3m", "property": "plasma frequency and Fermi velocity", "method": {"name": "r²SCAN", "program": "The DFT code and BoltzTraP2 26.3.1", "known_error": "In our tests on 28 metals, its plasma frequencies missed the measured ones by 13% in the median and were mostly too high, most of all in the magnets Fe and FeSn, at 1.7 and 2.6 times the measured."}, "notes": ["BoltzTraP2 interpolated the bands from 396 irreducible k-points. The sums over the Fermi surface are at 300 K, without spin–orbit coupling. The plasma frequency is Drude's, unscreened. All electrons are taken to have one mean free path λ, which isn't calculated. Correlations that make electrons heavier are left out.", "These are the figures of the magnetic order that is given, and can change much with that order.", "The remaining notes are on the crystal's structure and ground state.", "Without a U, r²SCAN can turn an insulating sulfide or selenide with moments into a metal, as r²SCAN did GaV₄S₈ in our tests, though most such metals had no gap in HSE06 either."], "caution": "The crystal's structure or ground state is in some doubt; see the notes after the results.", "values": {"plasma_frequency_eV": 2.25, "rms_fermi_velocity_1e5_m_per_s": 2.33, "resistivity_times_mean_free_path_1e-16_ohm_m2": 24.5, "lowest_plasma_frequency_eV": 1.99, "highest_plasma_frequency_eV": 2.36, "resistivity_times_mean_free_path_along_best_axis_1e-16_ohm_m2": 21.6, "resistivity_times_mean_free_path_along_worst_axis_1e-16_ohm_m2": 33.7}, "structure": {"cell": {"a": 6.622, "c": 16.33}, "sites": [["Cu", "3a", 0, 0, 0], ["Ni", "3a", 0, 0, 0.2512], ["Ni", "3a", 0, 0, 0.6256], ["Co", "9b", 0.1669, 0.8331, 0.4591], ["S", "3a", 0, 0, 0.3856], ["S", "3a", 0, 0, 0.8638], ["S", "9b", 0.1515, 0.8485, 0.7143], ["S", "9b", 0.178, 0.822, 0.205]], "relaxed_in": "r²SCAN", "starting_structure": "a calculated one from the Alexandria database"}, "ground_state": {"method": "r²SCAN", "program": "dft", "energy_above_hull_meV_per_atom": 4, "magnetic_order": "antiferromagnetic", "kind_of_order_is_decided_in_this_method": false}, "notes_on_the_results": {"notes": ["The plasma frequency is 2.36 eV in the ab plane and 1.99 along c, with a root mean square of 2.25. On their own k-mesh, these sums have 0.52 states per eV and atom at the Fermi level.", "The resistivity times λ is 21.6 × 10⁻¹⁶ Ω m² in the ab plane and 33.7 along c, with a harmonic mean of 24.5.", "The remaining notes are on the crystal's structure and ground state.", "The magnetic order is undecided, since the lowest states are too close to rank with confidence. DFT often gives a metal weak moments that the real one lacks, so this one's may not be real."]}, "run_times": {"this_property": ["r²SCAN single point with band energies, 11 runs (28 atoms, 256 k-points, spin-polarised): from 64 s (bands at 28 k-points) to 3.7 min (bands at 160 k-points) on 16 vCPUs (AMD EPYC), summing to 30 min.", "BoltzTraP2, band interpolation and Boltzmann transport, 4 runs (28 atoms, 18 bands): from 3 s (28 irreducible k-points) to 6 s (396 irreducible k-points) on 4 vCPUs, summing to 17 s.", "Together these used 7.9 vCPU-hours."]}}